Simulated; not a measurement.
{"formula": "Mo3MnAl2C2", "space_group": "P3m1", "property": "magnetic moments under pressure", "method": {"name": "r²SCAN, from cells of slightly less and more volume with the shape and atoms relaxed, at 0 K", "program": "dft", "known_error": "In our tests of r²SCAN on three strongly magnetic metals, the net moment's fall with pressure was within 12% of the measured one in two of them, but three times too small in YFe₂, and in 29 crystals whose d ln m/d ln V was 1 or more, another meta-GGA found no magnetic order in half, and typically differed by a factor of two in the rest."}, "notes": ["The remaining notes are on the crystal's structure and ground state.", "r²SCAN can give a metal moments that are too large, or that the real one lacks, and can choose the wrong order."], "caution": "The crystal's structure or ground state is in some doubt; see the notes after the results.", "values": {"log_moment_slope_with_log_volume": 2.26, "hydrostatic_bulk_modulus_GPa": 181}, "structure": {"cell": {"a": 2.985, "c": 13.23}, "sites": [["Mo", "1a", 0, 0, 0], ["Mo", "1a", 0, 0, 0.3283], ["Mo", "1b", "1/3", "2/3", 0.5126], ["Mn", "1b", "1/3", "2/3", 0.831], ["Al", "1a", 0, 0, 0.6737], ["Al", "1b", "1/3", "2/3", 0.165], ["C", "1c", "2/3", "1/3", 0.4204], ["C", "1c", "2/3", "1/3", 0.9072]], "relaxed_in": "r²SCAN", "starting_structure": "a calculated one, made by putting other elements into a structure from the Materials Project or the Crystallography Open Database and relaxing it with the learned potential PET-OMat"}, "ground_state": {"method": "r²SCAN", "program": "dft", "energy_above_hull_meV_per_atom": 65, "magnetic_order": "ferromagnetic", "kind_of_order_is_decided_in_this_method": false}, "notes_on_the_results": {"notes": ["With 2% less and more volume (steps of 0.02 in ln V), and the shape and atoms relaxed, in the same magnetic order, the pressure changes by +3.87 and −3.37 GPa, which is a bulk modulus of 181 GPa. Each 1% of volume changes a by 0.35% and c by 0.29%.", "The integral of the spin density's size, which is 0.41 μB per atom, changes by −4.05% when squeezed and by +5.01% when stretched, so d ln m/d ln V is 2.26. The net moment changes by −0.044 and +0.075 μB per formula unit.", "The remaining notes are on the crystal's structure and ground state.", "The magnetic order is undecided, since the lowest states are too close to rank with confidence."]}, "run_times": {"this_property": ["r²SCAN relaxation in a fixed cell, 5 runs (8 atoms, 972 k-points, spin-polarised): from 22 s (3 steps) to 67 s (4 steps) on 16 vCPUs (Intel Xeon), summing to 3.7 min."]}}